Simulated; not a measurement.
{"formula": "LaPt2Si", "space_group": "Cmcm", "property": "relaxed structure and formation energy", "method": {"name": "r²SCAN", "program": "our DFT code", "known_error": "On alloys and other crystals with few anions or none in our tests, it missed measured formation enthalpies by 0.05 eV per atom and volumes by 1.5% on average. Its competing phases and elements may have used any of our builds. Put on one zero, their energies agreed within 0.13 meV per atom in nine of ten, but about one magnetic run in fifty ended in another state."}, "notes": ["A learned potential took the relaxation's first steps, and DFT finished it. No distortion of lower symmetry was looked for, except any that an order of spins or orbitals brings, so the crystal may be unstable against one.", "The values with spin–orbit coupling rest on a further run, with no atom moved. All the others leave it out. In our tests on six compounds, our DFT code and VASP differed by 0.01 eV per atom on average in the coupling's effect on the formation energy.", "The hull is built from a list of measured and predicted phases of these elements, in the same method. Most of those were relaxed by a learned potential and then loosely by DFT, which in a few left the potential's cell as it was.", "In our tests the cohesive energies of 22 transition metals missed by 0.4 eV per atom on average, and a compound carries its elements' errors in proportion.", "The states at the Fermi level are averaged over about 0.1 eV.", "A label such as Pt1 counts that element's sites, in the structure's order.", "The formation energy is relative to double hcp La, fcc Pt and diamond Si."], "structure": {"cell": {"a": 4.158, "b": 18.341, "c": 4.195}, "sites": [["La", "4c", 0, 0.1016, 0.25], ["Pt", "4c", 0, 0.4502, 0.25], ["Pt", "4c", 0, 0.7518, 0.25], ["Si", "4c", 0, 0.3201, 0.25]], "relaxed_in": "r²SCAN", "before_relaxation": {"source": "a calculated one from the Open Quantum Materials Database", "space_group": "Cmcm", "cell": {"a": 4.171, "b": 18.436, "c": 4.205}, "sites": [["La", "4c", 0, 0.1022, 0.25], ["Pt", "4c", 0, 0.4508, 0.25], ["Pt", "4c", 0, 0.7513, 0.25], ["Si", "4c", 0, 0.321, 0.25]]}}, "values": {"formation_energy_eV_per_atom": -1.233, "energy_above_hull_meV_per_atom": 0, "cohesive_energy_eV_per_atom": 6.22, "band_gap_eV": 0.0, "states_at_fermi_level_per_eV_per_atom": 0.57, "unenhanced_sommerfeld_coefficient_mJ_per_K2_per_mol_of_atoms": 1.33, "density_g_per_cm3": 11.57, "volume_Å3_per_atom": 19.99, "magnetic_order": "none", "formation_energy_with_spin_orbit_eV_per_atom": -1.209, "band_gap_with_spin_orbit_eV": 0.0, "states_at_fermi_level_with_spin_orbit_per_eV_per_atom": 0.58, "dimensions_of_bonding": 3, "is_polar": false, "nearest_neighbours_Å": {"Pt–Si": 2.39, "La–Pt": 3.1}, "neighbours": {"La": "10 Pt at 3.10 to 3.47 Å and 4 Si at 3.28 Å", "Pt1": "1 Si at 2.39 Å, 2 Pt at 2.78 Å and 6 La (4 at 3.10 and 2 at 3.47 Å)", "Pt2": "4 Si (2 at 2.43 and 2 at 2.48 Å), 4 Pt at 2.95 Å and 4 La (2 at 3.41 and 2 at 3.45 Å)", "Si": "5 Pt (1 at 2.39, 2 at 2.43 and 2 at 2.48 Å) and 4 La at 3.28 Å"}, "shortest_distances_of_other_pairs_Å": {"Si–Si": 3.92}, "lowest_mixture_of_other_formulas": [{"formula": "LaPt3Si", "space_group": "P4mm", "share_of_atoms": 0.625, "formation_energy_eV_per_atom": -1.175, "structure_is_from": "the Materials Project"}, {"formula": "LaPtSi", "space_group": "I4_1md", "share_of_atoms": 0.375, "formation_energy_eV_per_atom": -1.249, "structure_is_from": "the Materials Project"}], "energy_above_that_mixture_meV_per_atom": -30}, "notes_on_the_results": {"notes": ["Learned potentials relaxed some other structures of this formula and put them higher, and DFT didn't calculate them. The nearest are in space groups Pnma and R-3m, and are estimated to lie about 75 and 110 meV per atom higher.", "The relaxed crystal is itself among the listed phases, one from OQMD.", "No lower state came from starting with parallel or opposed spins."]}, "run_times": {"relaxation_and_ground_state": ["The learned potential PET-MAD, first guess at the structure, which DFT may not use (8 atoms): 12 s on 4 vCPUs (Intel Xeon).", "Our DFT code, r²SCAN single point, 12 runs: from 7 s (8 atoms, 288 k-points, light settings) to 2.0 min (16 atoms, 144 k-points, spin-polarised, light settings) on 4 vCPUs, summing to 6.3 min.", "Our DFT code, r²SCAN single point (16 atoms, 100 k-points, spin-polarised, light settings): 7 s on 16 vCPUs (AMD EPYC 9R45).", "Our DFT code, r²SCAN relaxation (8 atoms, 270 k-points, 6 steps): 46 s on 4 vCPUs (Intel Xeon Platinum 8259CL).", "Our DFT code, r²SCAN single point with band energies (8 atoms, 320 k-points, bands at 254 k-points): 38 s on 4 vCPUs (Intel Xeon Platinum 8488C).", "Our DFT code, r²SCAN single point with density of states (8 atoms, 189 k-points, 1,512-point k-mesh for the density of states): 16 s on 4 vCPUs (Intel Xeon 6975P-C).", "Our DFT code, r²SCAN+SOC single point with density of states (8 atoms, 189 k-points, 1,512-point k-mesh for the density of states): 2.6 min on 4 vCPUs (Intel Xeon Platinum 8259CL).", "Together these used 45 vCPU-minutes."]}}